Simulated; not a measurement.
{"formula": "HfRhGa", "space_group": "P-62m", "property": "surface energy and work function", "of": {"face": "(1 0 -1 0)", "terminations": ["HfRhGa, with Ga at 1.74 Å beneath it as cut", "Ga, with Rh at 0.36 Å beneath it as cut"]}, "method": {"name": "r²SCAN on a slab", "program": "dft", "known_error": "In our r²SCAN tests, work functions were 0.2 eV too low on average and up to 0.7 (37 faces of 16 crystals), and five elements' mean surface energies within 21% of measurement; compounds' are untested."}, "notes": ["The surface stress is rough: in our test on one face of a metal, it went from 0.8 to 1.9 N/m with the mesh and the thickness.", "The slab's two sides differ, so its energy and stress are their means, and any pair of numbers is in the order of the terminations.", "The slab is bare and stoichiometric. A learned potential (PET-OMat) chose its cut and starting positions, from which r²SCAN relaxed it, with its middle held. A reconstruction may have been missed, and no other thickness was tried.", "The values leave out spin–orbit coupling."], "values": {"mean_surface_energy_J_per_m2": 2.03, "work_function_eV": [4.44, 4.74], "mean_tensile_surface_stress_averaged_over_directions_N_per_m": 2.4, "outer_atoms_move_out_from_slab_middle_A": [{"Hf": -0.16, "Rh": -0.16, "Ga": 0.28}, {"Ga": 0.1}]}, "structure": {"cell": {"a": 7.28, "c": 3.237}, "sites": [["Hf", "3f", 0.3894, 0, 0], ["Rh", "1a", 0, 0, 0], ["Rh", "2d", "1/3", "2/3", 0.5], ["Ga", "3g", 0.7239, 0, 0.5]], "relaxed_in": "r²SCAN", "starting_structure": "a calculated one from the Materials Project", "slab": {"atoms": 18, "thickness_A": 12.6, "surface_cell": {"a": 3.24, "b": 7.28, "gamma": 90.0}}}, "ground_state": {"method": "r²SCAN", "program": "dft", "energy_above_hull_meV_per_atom": 0, "magnetic_order": "none"}, "notes_on_the_results": {"notes": ["The cut breaks 17.0 Hf–Ga (3.00 Å), 12.7 Hf–Rh (2.77 to 2.83 Å) and 12.7 Rh–Ga (2.58 to 2.66 Å) bonds per nm², for the two new faces together.", "Another cut of this face gives 2.05 J/m², as the mean of its two sides.", "Another cut of this face gives 2.09 J/m²."]}, "run_times": {"this_property": ["The learned potential PET-OMat, first guess at the structure, which DFT may not use (9 atoms): 14 s on 4 vCPUs (AMD EPYC).", "The learned potential PET-OMat, screening and relaxations of candidate slabs, 3 runs (at most 112 atoms): from 50 s (1 face) to 3.2 min (10 faces) on 16 vCPUs (AMD EPYC), summing to 5.5 min.", "r²SCAN relaxation in a fixed cell, 6 runs (cell with vacuum): from 49 s (18 atoms, 60 k-points, 6 steps) to 5.2 min (54 atoms, 24 k-points, 6 steps) on 16 vCPUs, summing to 13 min.", "r²SCAN single point, 8 runs: from 44 s (18 atoms, 136 k-points, cell with vacuum) to 4.1 min (54 atoms, 51 k-points, cell with vacuum) on 16 vCPUs, summing to 15 min.", "r²SCAN single point, 3 runs (9 atoms): from 2.0 min (1,323 k-points) to 2.2 min (1,530 k-points) on 4 vCPUs (AMD EPYC), summing to 6.2 min.", "Together these used 9.4 vCPU-hours.", "These runs were for 6 cuts of its faces together."]}}